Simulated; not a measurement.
{"formula": "La4Ni3O10", "space_group": "Cmce", "property": "relaxed structure and ground state", "method": {"name": "vdW-DF-cx", "program": "VASP 6.6.1", "in_general": "The crystal is relaxed with density functional theory in VASP, a plane-wave PAW code, using vdW-DF-cx, a nonlocal van der Waals functional, with spin. DFT starts from a learned potential's guess (PET-MAD or PET-OMat) where that lies near the starting structure, and from the starting structure too where the guess goes far. A few collinear magnetic orders are tried wherever a moment survives, and the relaxation keeps the starting symmetry unless such an order lowers it. All this is at 0 K, for perfectly ordered crystals, without zero-point energy, spin–orbit coupling or a Hubbard U. VASP gives the energies, forces and stresses, and our own optimiser moves the atoms and the cell, with the stress corrected for the finite cutoff."}, "structure": {"cell": {"a": 5.369, "b": 27.591, "c": 5.419}, "sites": [["La", "8f", 0, 0.067, 0.5002], ["La", "8f", 0, 0.198, 0.4923], ["Ni", "4a", 0, 0, 0], ["Ni", "8f", 0, 0.1395, 0.9984], ["O", "8e", 0.25, 0.0055, 0.25], ["O", "8e", 0.25, 0.1346, 0.25], ["O", "8e", 0.25, 0.3564, 0.25], ["O", "8f", 0, 0.0703, 0.9619], ["O", "8f", 0, 0.2157, 0.0259]], "relaxed_in": "vdW-DF-cx", "starting_structure": "a measured one from the Crystallography Open Database", "before_relaxation": {"space_group": "Cmce", "cell": {"a": 5.413, "b": 27.96, "c": 5.462}, "sites": [["La", "8f", 0, 0.0674, 0.4985], ["La", "8f", 0, 0.1997, 0.4908], ["Ni", "4a", 0, 0, 0], ["Ni", "8f", 0, 0.138, 0.9963], ["O", "8e", 0.25, 0.0057, 0.25], ["O", "8e", 0.25, 0.1338, 0.25], ["O", "8e", 0.25, 0.3549, 0.25], ["O", "8f", 0, 0.0689, 0.9553], ["O", "8f", 0, 0.2147, 0.0301]]}}, "values": {"volume_Å3_per_atom": 11.8, "density_g_per_cm3": 7.38, "formation_energy_eV_per_atom": -2.522, "band_gap_eV": 0.0, "magnetic_order": "none"}, "measured": ["Measured at an unlisted temperature: a = 5.413 Å, b = 27.960 Å and c = 5.462 Å (Ling et al., Journal of Solid State Chemistry 152, 517, 2000; COD 1521522). The relaxed volume is 2.9% smaller. In the measured cell, the relaxed fractional coordinates put every atom within 0.06 Å of its measured place."], "notes_on_the_results": {"notes": ["Relaxed La₄Ni₃O₁₀: space group Cmce, 34 atoms in the primitive cell, 11.80 Å³ per atom, 7.38 g/cm³", "Neighbours: La1 has 12 O at 2.50 to 2.92 Å [LaO₁₂ cuboctahedron]. La2 has 9 O at 2.39 to 2.93 Å. Ni1 and Ni2 have 6 O at 1.90 to 2.11 Å [NiO₆ octahedron, uneven bonds]. O1, O2 and O4 have 2 Ni at 1.91 to 1.95 Å (168 to 172° apart) and 4 La at 2.50 to 2.92 Å. O3 has 2 Ni at 1.90 Å (173° apart) and 4 La (2 at 2.45 and 2 at 2.84 Å). O5 has 1 Ni at 2.11 Å and 5 La at 2.39 to 2.93 Å. The shortest La–Ni distance is 3.13 Å, La–La 3.61 Å and Ni–Ni 3.80 Å.", "DFT ends in this structure both from the starting structure and from a learned potential's guess.", "Formation energy: −2.522 eV per atom, from double hcp La (space group P6_3/mmc), ferromagnetic fcc Ni (space group Fm-3m) and O₂ molecules.", "Magnetism: no moments. No lower state came from starting with parallel or opposed spins. The first, coarse run had moments, which died in the relaxation.", "Band gap (vdW-DF-cx): none, so it is a metal. The density of states at the Fermi level, averaged over about 0.1 eV, is 0.25 per eV per atom."]}, "run_times": {"this_calculation": ["The learned potential PET-OMat, first guess at the structure, which DFT may not use (34 atoms): 14 s on 4 vCPUs (AMD EPYC).", "VASP, vdW-DF-cx single point, 12 runs: from 6.7 min (34 atoms, 48 k-points, light settings) to 1.8 h (68 atoms, 24 k-points, spin-polarised, light settings) on 32 vCPUs, summing to 5.4 h.", "The learned potential PET-OMat, finite-difference Hessian to precondition DFT's relaxation, 5 runs (34 atoms): 10 to 16 s each on 4 vCPUs, summing to 66 s.", "VASP, vdW-DF-cx relaxation, 5 runs (34 atoms): from 64 min (120 k-points, 4 steps) to 3.2 h (20 k-points, spin-polarised, 10 steps) on 32 vCPUs (AMD EPYC), summing to 10 h.", "VASP, vdW-DF-cx single point with band energies (34 atoms, 100 k-points, bands at 82 k-points): 44 min on 32 vCPUs (Intel Xeon).", "Together these used 520 vCPU-hours."]}}